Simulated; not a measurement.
{"formula": "MgTi2O5", "space_group": "Cmcm", "property": "point defect", "of": {"defect": "Nb on Ti's site"}, "method": {"name": "HSE06 supercell at one k-point, with the atoms held where r²SCAN left them after a search in PBEsol, and corrected for its size", "program": "VASP 6.6.1, with our DFT code for the band gap and the permittivities, and pydefect 0.10.1 for the correction", "known_error": "Twenty donors' levels were 0.13 eV from measured ones on average, but the eight deeper than 0.1 eV were 0.3 off and the worst 1.2."}, "notes": ["Charges from +1 to −1 were calculated, in a supercell of 80 atoms whose images lie 9.7 Å apart. There, at one mean-value k-point, away from Γ, VASP relaxed eight defect structures with PBEsol, and then, with r²SCAN, the best at each charge that the defect held. A relaxation stops, often at its first step in the second functional, once it is predicted to gain under 4 meV more in the first or 8 meV in the second, and that gain is counted. One that runs out of steps may have up to 50 meV left. The size correction (after Kumagai and Oba) uses a static permittivity of 19 to 27 by axis.", "Where Nb has a partly filled d or f shell, its levels are less sure, since its structures and spins are r²SCAN's, and a hybrid too can misplace such a shell.", "Only the nearest neighbours are listed, so longer bonds may be left out.", "In such a compound of Ti, HSE06's gap may be too wide as well as too narrow, and the levels' depths err with it.", "The remaining notes are on the crystal's structure and ground state.", "In a wide-gap oxide of Ti, V, Nb, Ta, Mo or W, the gap in r²SCAN is typically 0 to 15% below the measured edge of absorption, by our tests."], "structure": {"cell": {"a": 3.729, "b": 9.725, "c": 10.015}, "sites": [["Mg", "4c", 0, 0.196, 0.25], ["Ti", "8f", 0, 0.1328, 0.5672], ["O", "4c", 0, 0.7832, 0.25], ["O", "8f", 0, 0.0465, 0.113], ["O", "8f", 0, 0.3137, 0.0623]], "relaxed_in": "r²SCAN", "starting_structure": "a calculated one from the Materials Project"}, "values": {"host_band_gap_eV": 4.48, "stable_charges": [1, 0], "further_charges_may_be_stable": true, "transition_levels": [{"charges": "+1/0", "above_valence_band_eV": 4.17, "below_conduction_band_eV": 0.31}]}, "ground_state": {"method": "r²SCAN", "program": "our DFT code", "energy_above_hull_meV_per_atom": 0, "magnetic_order": "none"}, "notes_on_the_results": {"notes": ["VASP then ran HSE06 on two of the defect's structures and on the perfect cell, with the atoms held. Those are the states that were stable in r²SCAN or might become so, and the hybrid hasn't tested any other charge. The valence-band top is the perfect cell's highest level, moved by r²SCAN's step from its k-point to the true top, and the gap of 4.5 eV is HSE06's by our DFT code.", "As the Fermi level rises through the gap, the defect's charge goes from +1 to 0. (+1/0) lies 4.17 eV above the valence-band top and 0.31 eV below the conduction-band bottom. No negative state was found to be stable in the gap (but no starting structure put a second electron into the first one's distortion).", "Counting from the valence-band top, the study from r²SCAN's energies, in the same gap, has (+1/0) at 4.04 eV. That study's energy at a charge of 0 isn't plain r²SCAN's, whose self-interaction tends to spread a carrier. The trapped electron's energy is taken from its orbital, as calculated in the same structure without that carrier.", "At a charge of +1, it has 6 O at 1.87 to 2.17 Å, where Ti had 6 O at 1.80 to 2.19 Å. At a charge of 0, with one unpaired electron and 65% of the atoms' spin on one Ti and one Nb, it has 6 O at 1.86 to 2.20 Å, where Ti had 6 O at 1.80 to 2.19 Å.", "With self-interaction taken out, the study in r²SCAN traps an electron 0.44 eV from the conduction-band bottom, at a charge of 0. Methods can differ by half an eV or more on such a carrier, even on one structure."]}, "run_times": {"this_property": ["Our DFT code, r²SCAN single point (16 atoms, 48 k-points): 5 s on 4 vCPUs (AMD EPYC).", "Our DFT code, HSE06 single point with band energies (16 atoms, 30 k-points, bands at 3 k-points): 40 s on 16 vCPUs (AMD EPYC).", "Our DFT code, r²SCAN single point with band energies (16 atoms, 108 k-points, bands at 4 k-points): 7 s on 4 vCPUs (AMD EPYC).", "Our DFT code, r²SCAN DFPT Γ-point phonons, permittivity and Born charges with their ground state (16 atoms, 48 k-points, further k-points of its own for the field's response): 28 s on 16 vCPUs (AMD EPYC).", "pydefect, finite-size charge corrections, 15 runs: 2 to 4 s each on 4 vCPUs (AMD EPYC), summing to 41 s.", "Its runs, timed or not, include those on the perfect crystal, and the semilocal search for the defect's structures."]}}